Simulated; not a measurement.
{"formula": "Sr2BiSnS5", "space_group": "Cmc2_1", "property": "Mössbauer parameters", "of": {"nucleus": "119Sn"}, "method": {"name": "r²SCAN+rVV10", "program": "dft", "known_error": "In our tests its isomer shifts missed 27 measured ones by 0.12 mm/s on average, and its splittings were typically a quarter off, and too large for tin(II)."}, "notes": ["The parameters are for atoms at rest. Velocities are for the γ ray of 23.87 keV. The splitting has the sign of eQVzz, for the excited level's tabulated quadrupole moment Q of −132 mb (Stone, IAEA, INDC(NDS)-0833, 2021).", "The isomer shift is against CaSnO₃ or SnO₂, from the density at the nucleus by a straight line that is fitted to the measured shifts of 27 sites. How well it ranks similar crystals hasn't been tested.", "Spin–orbit coupling is left out, which can move the gradients at and beside Bi and Sn. In our tests it moved some heavy elements' by next to nothing, and Bi's in Bi₂Se₃ by over half.", "Where the asymmetry is near 1, the signs and Vzz's axis say little."], "values": {"sites": {"Sn": {"isomer_shift_mm_per_s": 2.34, "quadrupole_splitting_mm_per_s": 1.19, "Vzz_1e21_V_per_m2": 12.5, "asymmetry": 0.98}}}, "structure": {"cell": {"a": 4.372, "b": 17.597, "c": 11.935}, "sites": [["Sr", "4a", 0, 0.1117, 0], ["Sr", "4a", 0, 0.1264, 0.3738], ["Bi", "4a", 0, 0.2184, 0.6599], ["Sn", "4a", 0, 0.4476, 0.229], ["S", "4a", 0, 0.0429, 0.6338], ["S", "4a", 0, 0.2833, 0.0105], ["S", "4a", 0, 0.3159, 0.3205], ["S", "4a", 0, 0.3648, 0.6825], ["S", "4a", 0, 0.4955, 0.9146]], "relaxed_in": "r²SCAN+rVV10", "starting_structure": "a calculated one from the Alexandria database"}, "ground_state": {"method": "r²SCAN+rVV10", "program": "dft", "energy_above_hull_meV_per_atom": 75, "magnetic_order": "none"}, "notes_on_the_results": {"notes": ["At Sn the asymmetry is so near 1 that the quadrupole splitting and Vzz have no sign.", "By Löwdin's projections, Sn's valence shell holds 1.42 s and 1.96 p electrons, of which the p orbital along the axis of Vzz holds 0.71 electrons, and the two across it 0.63 each on average. These counts move charge from anions to cations, so they compare only between sites with like neighbours, and to about 0.03 electron. In our tests an imbalance of under 0.2 electron followed the gradient poorly. In a few test crystals an s electron was worth about +3.6 mm/s of shift, and a p electron −0.4."]}, "run_times": {"this_property": ["r²SCAN+rVV10 single point with electric field gradients, 2 runs (18 atoms): 20 s (240 k-points) and 28 s (450 k-points) on 16 vCPUs (AMD EPYC).", "r²SCAN+rVV10 single point (18 atoms, 240 k-points): 28 s on 16 vCPUs (AMD EPYC).", "Together these used 20 vCPU-minutes."]}}